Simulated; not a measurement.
{"formula": "LaAl2", "space_group": "P6/mmm", "property": "electric field gradients and quadrupole couplings", "method": {"name": "r²SCAN", "program": "dft", "known_error": "In our tests on 74 crystals, 83 quadrupole couplings of various elements lay typically 10% from the measured ones, and within 25% four times in five, though small ones can be far off."}, "notes": ["The gradients are for atoms at rest. Vzz is the tensor's principal value of largest size. A coupling is the size of eQVzz/h, for the isotope's tabulated quadrupole moment Q (Stone, IAEA, INDC(NDS)-0833, 2021)."], "caution": "Some of these results are doubtful; see the notes after them.", "values": {"sites": {"La": {"Vzz_1e21_V_per_m2": 2.35, "asymmetry": 0.0, "isotope": "139La", "quadrupole_coupling_size_MHz": 11.7, "highest_NQR_line_MHz": 2.51}, "Al": {"Vzz_1e21_V_per_m2": 0.75, "asymmetry": 0.0, "Vzz_axis": "along c", "isotope": "27Al", "quadrupole_coupling_size_MHz": 2.66, "highest_NQR_line_MHz": 0.797}}}, "structure": {"cell": {"a": 4.465, "c": 4.471}, "sites": [["La", "1a", 0, 0, 0], ["Al", "2d", "1/3", "2/3", 0.5]], "relaxed_in": "r²SCAN", "starting_structure": "a calculated one from the Alexandria database"}, "ground_state": {"method": "r²SCAN", "program": "dft", "energy_above_hull_meV_per_atom": 27, "magnetic_order": "none"}, "notes_on_the_results": {"notes": ["By Löwdin's projections, Al's p orbital along the axis of Vzz holds 0.84 electrons, and the two across it 0.77 each on average. These counts move charge from anions to cations, so they compare only between sites with like neighbours, and to about 0.03 electron. In our tests an imbalance of under 0.2 electron followed the gradient poorly.", "At La, a coarser mesh of k-points may change the gradient by up to a quarter, or by 0.04 × 10²¹ V/m² where it is small.", "The remaining notes are on the crystal's structure and ground state.", "The crystal lies 27 meV per atom above another structure of this formula, one from the Materials Project in space group Fd-3m."]}, "run_times": {"this_property": ["r²SCAN single point with electric field gradients (3 atoms, 25×25×25 k-mesh): 10 s on 16 vCPUs (Intel Xeon).", "r²SCAN single point with electric field gradients (3 atoms, 18×18×18 k-mesh): 16 s on 4 vCPUs (Intel Xeon).", "r²SCAN single point (3 atoms, 15×15×15 k-mesh): 8 s on 4 vCPUs (Intel Xeon).", "Together these used 4.3 vCPU-minutes."]}}